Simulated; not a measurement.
{"formula": "YCu11Si", "space_group": "C2/m", "property": "electric field gradients and quadrupole couplings", "method": {"name": "r²SCAN", "program": "dft", "known_error": "In our tests on 74 crystals, 83 quadrupole couplings of various elements lay typically 10% from the measured ones, and within 25% four times in five, though small ones can be far off."}, "notes": ["The gradients are for atoms at rest. Vzz is the tensor's principal value of largest size. A coupling is the size of eQVzz/h, for the isotope's tabulated quadrupole moment Q (Stone, IAEA, INDC(NDS)-0833, 2021). A site's number counts its element's sites in the structure's order."], "caution": "Some of these results are doubtful; see the notes after them.", "structure": {"cell": {"a": 4.724, "b": 11.871, "c": 6.387, "beta": 110.74}, "sites": [["Y", "2a", 0, 0, 0], ["Cu", "2c", 0, 0, 0.5], ["Cu", "4e", 0.25, 0.25, 0], ["Cu", "8j", 0.1058, 0.3882, 0.2247], ["Cu", "8j", 0.1729, 0.178, 0.3552], ["Si", "2d", 0, 0.5, 0.5]], "relaxed_in": "r²SCAN", "starting_structure": "a calculated one from the Alexandria database"}, "values": {"sites": {"Y": {"Vzz_1e21_V_per_m2": -1.01, "asymmetry": 0.72}, "Cu1": {"Vzz_1e21_V_per_m2": 1.83, "asymmetry": 0.21, "Vzz_axis": "at 48° to its shortest bond (to Si)", "isotope": "63Cu", "quadrupole_coupling_size_MHz": 9.73, "highest_NQR_line_MHz": 4.9}, "Cu2": {"Vzz_1e21_V_per_m2": 3.11, "asymmetry": 0.97, "Vzz_axis": "at 61° to its shortest bond (to Cu)", "isotope": "63Cu", "quadrupole_coupling_size_MHz": 16.6, "highest_NQR_line_MHz": 9.49}, "Cu3": {"Vzz_1e21_V_per_m2": -2.83, "asymmetry": 0.26, "Vzz_axis": "at 37° to its shortest bond (to Si)", "isotope": "63Cu", "quadrupole_coupling_size_MHz": 15.1, "highest_NQR_line_MHz": 7.61}, "Cu4": {"Vzz_1e21_V_per_m2": -1.84, "asymmetry": 0.93, "Vzz_axis": "at 89° to its shortest bond (to Cu)", "isotope": "63Cu", "quadrupole_coupling_size_MHz": 9.78, "highest_NQR_line_MHz": 5.55}, "Si": {"Vzz_1e21_V_per_m2": 1.89, "asymmetry": 0.5}}}, "ground_state": {"method": "r²SCAN", "program": "dft", "energy_above_hull_meV_per_atom": 28, "magnetic_order": "none"}, "notes_on_the_results": {"notes": ["By Löwdin's projections, Cu2's d orbitals hold 9.77 electrons, and dxy + dx²−y² − (dxz + dyz)/2 − dz² is 0.00, with z along the axis of Vzz; Cu3's d orbitals hold 9.75 electrons, and dxy + dx²−y² − (dxz + dyz)/2 − dz² is +0.02, with z along the axis of Vzz; Cu4's d orbitals hold 9.78 electrons, and dxy + dx²−y² − (dxz + dyz)/2 − dz² is 0.00, with z along the axis of Vzz. These counts move charge from anions to cations, so they compare only between sites with like neighbours, and to about 0.03 electron. A positive imbalance makes Vzz more positive, but uneven p orbitals, which aren't counted, often outweigh it.", "At Y and Si, a coarser mesh of k-points may change the gradient by up to a quarter, or by 0.04 × 10²¹ V/m² where it is small.", "Where the asymmetry is near 1, Vzz's sign and axis say little."]}, "run_times": {"this_property": ["r²SCAN single point with electric field gradients, 2 runs (13 atoms): 19 s (640 k-points) and 44 s (1,176 k-points) on 16 vCPUs (AMD EPYC).", "r²SCAN single point (13 atoms, 640 k-points): 33 s on 16 vCPUs (AMD EPYC).", "Together these used 26 vCPU-minutes."]}}